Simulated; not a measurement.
{"formula": "CaAgScS3", "space_group": "P2_1/m", "property": "point defect", "of": {"defect": "Ag on Ca's site"}, "method": {"name": "HSE06 supercell at one k-point, with the atoms held where r²SCAN left them after a search in PBEsol, and corrected for its size", "program": "VASP 6.6.1, with our DFT code for the band gap and the permittivities, and pydefect 0.10.1 for the correction"}, "notes": ["Charges from +1 to −3 were calculated, in a supercell of 48 atoms whose images lie 10.0 Å apart. There, at one mean-value k-point, away from Γ, VASP relaxed 17 defect structures with PBEsol, and then, with r²SCAN, the best at each charge that the defect held. A relaxation stops, often at its first step in the second functional, once it is predicted to gain under 4 meV more in the first or 8 meV in the second, and that gain is counted. One that runs out of steps may have up to 50 meV left. The size correction (after Kumagai and Oba) uses a static permittivity of 16 to 30 by axis.", "Where Ag has a partly filled d or f shell, its levels are less sure, since its structures and spins come from semilocal functionals, and a hybrid too can misplace such a shell.", "Only the nearest neighbours are listed, so longer bonds may be left out.", "A shallow level's depth isn't the hybrid's own, since the model takes its mass and permittivity from the study in r²SCAN.", "The remaining notes are on the crystal's structure and ground state.", "r²SCAN puts Cu's and Ag's filled d levels too high, so such a compound's gap is typically 0.6 to 1.1 eV too narrow, and can close."], "structure": {"cell": {"a": 7.275, "b": 3.821, "c": 9.247, "beta": 106.5}, "sites": [["Ag", "2e", 0.112, 0.25, 0.0909], ["Ca", "2e", 0.26, 0.25, 0.7899], ["Sc", "2e", 0.6886, 0.25, 0.6536], ["S", "2e", 0.0659, 0.25, 0.3445], ["S", "2e", 0.567, 0.25, 0.3654], ["S", "2e", 0.6905, 0.25, 0.9583]], "relaxed_in": "r²SCAN", "starting_structure": "a calculated one from the Open Quantum Materials Database"}, "values": {"host_band_gap_eV": 1.56, "stable_charges": [0, -1], "transition_levels": [{"charges": "0/-1", "above_valence_band_eV": 0.02, "below_conduction_band_eV": 1.54, "kind": "shallow acceptor"}]}, "ground_state": {"method": "r²SCAN", "program": "our DFT code", "energy_above_hull_meV_per_atom": 80, "magnetic_order": "none"}, "notes_on_the_results": {"notes": ["VASP then ran HSE06 on two of the defect's structures and on the perfect cell, with the atoms held. Those are the states that were stable in r²SCAN or might become so, with any other spin that lay lowest in PBEsol but that neither of the two could hold, and the hybrid hasn't tested any other charge. The valence-band top is the perfect cell's highest level, moved by r²SCAN's step from its k-point to the true top, and the gap of 1.6 eV is HSE06's by our DFT code.", "As the Fermi level rises through the gap, the defect's charge goes from 0 to −1. (0/−1) is shallow: no deeper state of its hole was found, and a hydrogen-like model with a calculated band mass of 0.56 free-electron masses binds it by roughly 0.017 eV. No positive state was found to be stable in the gap.", "Counting from the valence-band top, the study from r²SCAN's energies, in the same gap, has (0/−1) shallow, about 0.017 eV from the valence-band top by a hydrogen-like model.", "At a charge of −1, it has 5 S at 2.63 to 2.71 Å, where Ca had 7 S at 2.89 to 3.08 Å and 1 Ag at 3.26 Å (of which 1 Ag is now 4.22 Å away and 3 S are now 4.17 to 4.25 Å away), and lies 1.4 Å off the site."], "on_the_method": {"known_error": "This sort of defect wasn't checked systematically, but donors' levels deeper than 0.1 eV were 0.3 eV from measured ones on average, and anion vacancies' 0.5 eV."}}, "run_times": {"this_property": ["Our DFT code, r²SCAN single point (12 atoms, 36 k-points): 8 s on 4 vCPUs (AMD EPYC).", "Our DFT code, HSE06 single point with band energies (12 atoms, 70 k-points, bands at 2 k-points): 2.1 min on 16 vCPUs (AMD EPYC).", "Our DFT code, r²SCAN single point with band energies (12 atoms, 80 k-points, bands at 4 k-points): 8 s on 4 vCPUs (AMD EPYC).", "Our DFT code, r²SCAN DFPT Γ-point phonons, permittivity and Born charges with their ground state (12 atoms, 96 k-points, further k-points of its own for the field's response): 1.7 min on 16 vCPUs (AMD EPYC).", "pydefect, finite-size charge corrections, 17 runs: 2 to 3 s each on 4 vCPUs (AMD EPYC), summing to 42 s.", "Its runs, timed or not, include those on the perfect crystal, and the semilocal search for the defect's structures."]}}